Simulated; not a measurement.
{"formula": "Ca3Y4S8", "space_group": "C2/m", "property": "optical response and colour of a metal", "method": {"name": "r²SCAN", "program": "dft", "known_error": "In our tests on 21 metals, its reflectance near 633 nm missed the measured one by 4 percentage points in the median, but by 19 to 28 in copper, TiN and AuAl₂, and in an earlier test by 38 in VN."}, "notes": ["The spectrum is that of independent particles, without local fields or spin–orbit coupling. The free electrons' damping isn't calculated, but taken as 0.1 eV. The transitions between bands are smeared by 0.1 eV, and their lifetimes, which would smooth peaks and dips, are left out.", "A reflectance is a flat surface's at normal incidence, and the colour is that of its mirror reflection in daylight. They and ε are means over polarisations. The film is free-standing and has that mean ε, and the sunlight is AM1.5G. The sphere is far smaller than the wavelength, and a value for a range is a mean over photon energy. The dip is the lowest clear local minimum from 390 to 750 nm, and its place is only rough.", "The lowest plasmon is taken as the first energy at which ε₁ rises through zero with an ε₂ under 2, or under 5 if that zero is sharp. The strongest peak of energy loss can lie far higher."], "values": {"unscreened_plasma_energy_of_free_electrons_eV": 3.51, "least_unscreened_plasma_energy_over_polarisations_eV": 3.23, "polarisation_of_plasmon_and_onset": "in the direction in which the crystal conducts best", "lowest_plasmon_eV": 1.66, "interband_onset_eV": null, "width_of_clear_window_above_plasmon_eV": 2.09, "reflectance_percent": {"450 nm": 12, "550 nm": 8, "633 nm": 4, "650 nm": 3}, "permittivity_at_633_nm": {"ε1": 2.0, "ε2": 0.58}, "dip_in_reflectance": {"wavelength_nm": 670, "reflectance_percent": 3}, "interband_ε2": {"0.5 eV": 0.94, "0.75 eV": 1.6, "1 eV": 0.56, "1.25 eV": 0.55, "1.5 eV": 0.84, "2 eV": 0.41, "3 eV": 0.18, "5 eV": 3.9}, "colour_CIELAB": {"L*": 32, "a*": -3, "b*": -15, "C*": 16}, "sunlight_absorbed_by_an_opaque_piece_percent": 65, "daylight_through_a_10_nm_film_percent": 93, "width_of_hyperbolic_range_eV": 0.0, "absorption_of_a_small_sphere_in_water_um2_per_um3": {"400 to 700 nm": 2.5, "700 to 1350 nm": 29}, "mean_interband_ε2_from_800_to_2500_nm": 0.89}, "structure": {"cell": {"a": 11.141, "b": 11.172, "c": 7.875, "beta": 134.67}, "sites": [["Ca", "2a", 0, 0, 0], ["Ca", "4e", 0.25, 0.25, 0], ["Y", "2b", 0, 0.5, 0], ["Y", "2d", 0, 0.5, 0.5], ["Y", "4f", 0.25, 0.25, 0.5], ["S", "4g", 0, 0.2517, 0], ["S", "4h", 0, 0.2542, 0.5], ["S", "4i", 0.2548, 0, 0.5046], ["S", "4i", 0.2606, 0, 0.0136]], "relaxed_in": "r²SCAN", "starting_structure": "a calculated one from the Alexandria database"}, "ground_state": {"method": "r²SCAN", "program": "dft", "energy_above_hull_meV_per_atom": 21, "magnetic_order": "none"}, "notes_on_the_results": {"notes": ["The free electrons' plasma energy is 3.51 eV (3.7 nearly perpendicular to the ab plane, 3.6 along b and 3.2 at 3° from a). The plasmon is given for light polarised in the direction in which the crystal conducts best. With the transitions between bands, the lowest plasmon lies at 1.66 eV, where that polarisation's ε₁ rises through zero and ε₂, with the free electrons' part, is 0.57.", "Up to 8 eV, the mean ε₂ of the transitions between bands has local peaks of 0.90 at 1.6 eV, 4.9 at 4.4 eV and 7.7 at 7.0 eV. For light polarised in the direction in which the crystal conducts best, the ε₂ of the transitions between bands is already over 1 at 0.3 eV, the lowest energy that is looked at, so no onset is given. But it falls under 1 higher up. Counting only energies below 5 eV, it stays there longest from 0.63 eV, and that stretch ends at 3.75 eV. It stays under 1 from the plasmon up to 3.75 eV, which is a clear window of 2.09 eV.", "At 633 nm, depending on the polarisation, the reflectance runs from 3 to 5%, a contrast of 3 points by the unrounded values.", "Between 0.5 and 5 eV, a small sphere of it in water absorbs with its most prominent peak at 1.28 eV, where its cross-section for each volume is 78 μm² per μm³ and ε is −3.6 + 1.1i for the polarisation that absorbs most. The sphere's plasmon needs ε₁ near −3.5 and a small ε₂.", "From 1.27 eV to 1.66 eV, ε₁ is negative for one polarisation and positive for another. But to count as hyperbolic it has to be larger in size than ε₂ in both, and no such range is 0.05 eV wide. Within that stretch it comes nearest at 1.44 eV, where ε is −1.8 + 0.87i perpendicular to the ab plane and 1.6 + 1.8i along a."]}, "run_times": {"this_property": ["r²SCAN single point with independent-particle optics (15 atoms, 192 k-points, 133 empty bands): 59 min on 16 vCPUs (AMD EPYC)."]}}